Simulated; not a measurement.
{"formula": "Y4IrIn", "space_group": "F-43m", "property": "surface energy and work function", "of": {"face": "(1 1 1)", "terminations": ["3 Y, with In at 0.77 Å beneath it as cut", "3 Y, with IrIn3 at 0.18 Å beneath it as cut"]}, "method": {"name": "r²SCAN on a slab", "program": "dft", "known_error": "In our r²SCAN tests on four faces of Fe and Ni, work functions were 0.25 to 1.0 eV too low, and Fe's mean surface energy matched measurement; other magnets' are untested."}, "notes": ["The slab was started in the crystal's magnetic order, and no other was tried at the face.", "The surface stress is rough: in our test on one face of a metal, it went from 0.8 to 1.9 N/m with the mesh and the thickness.", "The cut breaks 18.5 Y–Y (3.46 to 3.63 Å), 11.1 Y–In (3.47 Å), 7.4 Y–Ir (2.85 to 3.46 Å) and 3.7 In–In (3.21 Å) bonds per nm², for the two new faces together.", "The slab's two sides differ, so its energy and stress are their means, and any pair of numbers is in the order of the terminations.", "The slab is bare and stoichiometric. A learned potential (PET-OMat) chose its cut and starting positions, from which r²SCAN relaxed it, with its middle held. A reconstruction may have been missed, and no other thickness was tried.", "The values leave out spin–orbit coupling."], "caution": "The crystal's structure or ground state is in some doubt; see the notes after the results.", "structure": {"cell": {"a": 13.688}, "sites": [["Y", "16e", 0.0987, 0.0987, 0.0987], ["Y", "24f", 0.3093, 0, 0], ["Y", "24g", 0.5581, 0.25, 0.25], ["Ir", "16e", 0.8907, 0.8907, 0.8907], ["In", "16e", 0.333, 0.333, 0.333]], "relaxed_in": "r²SCAN", "starting_structure": "a calculated one from the Materials Project", "slab": {"atoms": 48, "thickness_A": 15.8, "surface_cell": {"a": 9.68, "b": 9.68, "gamma": 120.0}}}, "values": {"mean_surface_energy_J_per_m2": 1.08, "work_function_eV": [3.04, 3.44], "mean_tensile_surface_stress_averaged_over_directions_N_per_m": 1.4, "outer_atoms_move_out_from_slab_middle_A": [{"Y": -0.06}, {"Y": 0.09}]}, "ground_state": {"method": "r²SCAN", "program": "dft", "energy_above_hull_meV_per_atom": 7, "magnetic_order": "ferromagnetic", "kind_of_order_is_decided_in_this_method": false}, "notes_on_the_results": {"notes": ["Another cut of this face gives 1.24 J/m², as the mean of its two sides.", "The remaining notes are on the crystal's structure and ground state.", "DFT often gives a metal weak moments that the real one lacks, so this one's may not be real.", "The moments vanish in a run with spin–orbit coupling, so the magnetic order that is given may exist only without it."]}, "run_times": {"this_property": ["The learned potential PET-OMat, first guess at the structure, which DFT may not use (24 atoms): 8 s on 4 vCPUs (Intel Xeon).", "The learned potential PET-OMat, screening and relaxations of candidate slabs, 3 runs (at most 96 atoms): from 73 s (1 face) to 3.0 min (8 faces) on 16 vCPUs, summing to 5.4 min.", "r²SCAN relaxation in a fixed cell, 5 runs (spin-polarised, cell with vacuum): from 3.0 min (48 atoms, 16 k-points, 5 steps) to 52 min (72 atoms, 12 k-points, 6 steps) on 16 vCPUs, summing to 1.9 h.", "r²SCAN relaxation in a fixed cell (96 atoms, 8 k-points, spin-polarised, cell with vacuum, 5 steps): 12 min on 32 vCPUs (Intel Xeon).", "r²SCAN single point, 3 runs (spin-polarised): from 9 s (48 atoms, 36 k-points, cell with vacuum) to 17 s (24 atoms, 324 k-points) on one H100 GPU, summing to 38 s.", "r²SCAN single point, 6 runs (spin-polarised): from 7.7 min (24 atoms, 336 k-points) to 40 min (72 atoms, 24 k-points, cell with vacuum) on 16 vCPUs, summing to 1.8 h.", "r²SCAN single point (48 atoms, 180 k-points, spin-polarised): 16 min on 32 vCPUs (Intel Xeon).", "Together these used 76 vCPU-hours and 38 s of an H100.", "These runs were for 6 cuts of its faces together."]}}